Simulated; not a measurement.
{"formula": "CrSb2", "space_group": "P-1", "property": "orbital make-up of the electronic states", "method": {"name": "r²SCAN, with Löwdin's projections of the states", "program": "our DFT code", "known_error": "In our tests on 61 crystals, our DFT code and VASP agreed within 0.05 eV on a centre and 1 point on a share nine times in ten, but another choice of orbitals often changes a share by 10 to 60% of itself, and typically moves a centre by 0.1 eV, or by 0.3 for an early metal's d and 0.7 for a metal's p."}, "notes": ["Our DFT code projects the states on free atoms' orbitals, made orthogonal by Löwdin's method, and our own script averages over energy, so counts and shares are approximate.", "A shell's centre is the mean energy of the middle 80% of its filled states, over all its element's atoms, and its marks are the means around their 10% and 90% points. Its count includes its share of the bonds, so a formally empty shell has one too.", "Energies are from the Fermi level, and states are counted down to −17 eV. A shell may have gaps between its marks, so its centre is a mean and needn't be a level. Weight in a distant band can pull a mark far out, and the centre too.", "Densities of states are of both spins, and are converged to about 5%, except beside narrow peaks and in dips. Those at the Fermi level are averaged over about 0.1 eV, so beside a steep edge they take in its tail.", "The rest of the states lies in shells that aren't named, such as most elements' outer s, or in no orbital, as between the atoms. Most metals' empty p shells aren't projected on, so their neighbours' counts and shares take in part of that weight.", "These states are calculated without spin–orbit coupling, which would split Sb 5p.", "The remaining notes are on the crystal's structure and ground state.", "r²SCAN puts the magnetic metals Cr, Fe and Co too low in energy beside many of their compounds, so one that has been made can seem unstable, most of all where that element is among its competing phases.", "r²SCAN can give a metal moments that are too large, or that the real one lacks, and can choose the wrong order.", "r²SCAN's large moments on Cr made several metals' volumes over 5% too large in our tests."], "caution": "The crystal's structure or ground state is in some doubt; see the notes after the results.", "values": {"filled_shells": {"Cr 3d": {"electrons_per_atom": 5.0, "centre_eV": -1.78, "lower_mark_eV": -3.6, "upper_mark_eV": -0.6}, "Sb 5s": {"electrons_per_atom": 1.7, "centre_eV": -9.26, "lower_mark_eV": -11.2, "upper_mark_eV": -4.7}, "Sb 5p": {"electrons_per_atom": 3.4, "centre_eV": -2.81, "lower_mark_eV": -6.2, "upper_mark_eV": -0.7}}, "states_at_the_fermi_level_per_eV_per_atom": 0.17, "mean_states_per_eV_per_atom_in_ranges_from_the_fermi_level": {"−1.5 to 0 eV": 0.85, "−0.3 to 0 eV": 0.42, "0 to 0.3 eV": 0.25, "0 to 1.5 eV": 0.39}, "shares_at_the_fermi_level_percent": {"Sb 5p": 47, "Cr 3d": 42, "Sb 5s": 6, "the rest": 4}, "states_at_the_fermi_level_per_eV_per_atom_of_its_element": {"Cr 3d": 0.21, "Sb 5s": 0.016, "Sb 5p": 0.12}}, "structure": {"cell": {"a": 4.858, "b": 4.933, "c": 7.232, "alpha": 100.74, "beta": 109.12, "gamma": 103.45}, "sites": [["Cr", "2i", 0.2019, 0.4607, 0.2428], ["Sb", "2i", 0.1671, 0.3092, 0.5972], ["Sb", "2i", 0.2961, 0.9438, 0.1048]], "relaxed_in": "r²SCAN", "starting_structure": "a calculated one from the Materials Project"}, "ground_state": {"method": "r²SCAN", "program": "our DFT code", "energy_above_hull_meV_per_atom": 159, "magnetic_order": "antiferromagnetic"}, "notes_on_the_results": {"notes": ["Within 1.5 eV of the Fermi level the density of states, per eV and atom and averaged over about 0.1 eV, is highest (1.08) at −1.05 eV. Within 1.5 eV of the Fermi level it is lowest (0.15) at +0.05 eV.", "The remaining notes are on the crystal's structure and ground state.", "The crystal's relaxation began in space group I4/mcm with 6 atoms in the primitive cell, and didn't keep that symmetry.", "Another structure of this formula, a measured one (COD 9012573) in space group Pnnm, lies 143 meV per atom below the crystal.", "The ground state's bands, in r²SCAN, touch or overlap only slightly, and that functional can close a real gap."]}, "run_times": {"this_property": ["Our DFT code, r²SCAN single point with density of states (12 atoms, 192 k-points, 1,120-point k-mesh for the density of states, spin-polarised): 4.6 min on 16 vCPUs (Intel Xeon)."]}}